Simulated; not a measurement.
{"subject": "Segregation of Cl in place of Si to the (211) twin boundary of MoSi2 (C11b)", "series": ["Guests in place of Si at the (211) twin boundary of MoSi2 (C11b), in which the guest changes", "Cl in place of Si at the grain boundaries of MoSi2 (C11b), in which the boundary changes"], "method": "Plane-wave PAW r²SCAN, at a cutoff of 450 eV, with no spin–orbit coupling, zero-point energy or entropy. The periodic cell has 162 sites and one guest for every 0.85 nm² of the boundary, 8.4 Å from its images. Its size is fixed, and its second boundary, whose atoms are held, is 12.9 Å away. The learned potential PET-MAD proposed forms at the boundary from 46 starts. r²SCAN relaxed 6 of those forms, mostly the likeliest to be lowest. The perfect crystal, in a cell of 81 sites, was searched likewise. Throughout, the perfect crystal included, the guest replaces one Si atom. It may prefer another sort of site, which isn't compared here. A guest beside a vacancy wasn't tried, and a large one may lie lower there. Relaxations ran to 0.015 eV/Å, looser than the program's default, on 4 k-points with a Gaussian smearing of 0.25 eV. Each energy is a single point on 27 k-points, at a smearing of 0.15 eV, with a search for lower electronic states, extrapolated to no smearing. In those the program solves a few k-points and interpolates to the rest, which isn't its default, and the search's trials take a coarser mesh. The other cells' meshes are about as dense. The other methods are such single points on r²SCAN's lowest structures, scaled to their own volume of MoSi2: PBEsol (390 eV, lengths × 0.9978) and RPBE (390 eV, lengths × 1.0101). Neighbours are an element's atoms up to 1.25 times as far as its nearest. A segregation energy is a form's energy less that of the guest's lowest form in the perfect crystal, so a negative one means that the boundary binds it. The perfect crystal's lowest form was also relaxed in r²SCAN in a cell of 432 sites. That changes its lowest energy by +0.02 eV in r²SCAN, +0.01 eV in PBEsol and +0.02 eV in RPBE, and the segregation energies count from there. Whether the guest would dissolve or precipitate isn't tested.", "known_errors": "In our tests on 6 cases in conducting compounds, twice the area moved the lowest segregation energy by 0.03 eV on average (3% of the mean size, and at most 0.05 eV), and the change in the work of separation by 0.02 eV on average (2% of the mean size, and at most 0.03 eV). Harder searches on other potentials found a form over 0.05 eV lower, in the bulk or at the boundary, in 1 of 20 random cases, and on the faces in 1 of 20. The wider cells were of NiAl, RuAl and TiN, the searches were in those, ZrN and TaN, and neither had a silicide or an antisite. In MoSi2 and WSi2 a defect's energy can converge slowly with the cell's size. So a weak binding's sign may differ at a lower coverage. ", "lab_check": "Too few measurements could be compared to pass or fail our segregation energies in conducting compounds. Against the only one, a loosely measured free energy in NiAl, r²SCAN bound the guest too strongly, by 438% of the measured size.", "clean_boundary": {"method": "r²SCAN", "crystal": "C11b", "disorientation_deg": 42.11, "energy_J_m2": 1.551, "excess_volume_A": 0.22, "work_of_separation_J_m2": 3.24, "roomiest_hole_radius_A": 2.23, "roomiest_hole_radius_in_the_bulk_A": 1.73, "repeat_in_coincidence_cells": 1, "found_by": "A search of 886 trials on interatomic potentials, ranked by the learned PET-MAD, varied the grains' slide, the boundary's number of atoms and its repeat, at the crystal's composition. r²SCAN relaxed the lowest candidates, and this is the lowest of those that ended soundly, or the simplest that ties with it."}, "in_the_perfect_crystal": [{"form": "in place of Si", "r²SCAN": {"site_without_the_guest": {"neighbours": "9 Si at a mean 2.88 Å and 5 Mo at a mean 2.60 Å", "Voronoi_volume_A3": 13.4}, "guest_to_neighbours_A": {"Mo": [2.45, 2.73, 2.73, 2.73, 2.73], "Si": [2.66, 2.66, 2.66, 2.66, 2.79, 3.2, 3.2, 3.2, 3.21]}, "guest_Voronoi_volume_A3": 14.3, "largest_move_of_the_host_A": 0.12, "guest_Bader_charge_e": -0.69}}], "at_the_boundary": [{"form": "in place of Si, on the plane (the roomiest site)", "such_places_per_nm2": 3.51, "r²SCAN": {"site_without_the_guest": {"neighbours": "5 Si at a mean 2.67 Å and 6 Mo at a mean 2.85 Å", "Voronoi_volume_A3": 15.3}, "guest_to_neighbours_A": {"Mo": [2.44, 2.44, 2.82, 2.96], "Si": [2.65, 2.65, 2.83, 2.83, 2.84, 3.29, 3.29]}, "guest_Voronoi_volume_A3": 16.0, "largest_move_of_the_host_A": 0.19, "guest_Bader_charge_e": -0.67, "segregation_energy_eV": -1.79}}, {"form": "in place of Si, 1.2 Å from the plane", "such_places_per_nm2": 7.03, "r²SCAN": {"site_without_the_guest": {"neighbours": "7 Si at a mean 2.73 Å and 4 Mo at a mean 2.59 Å", "Voronoi_volume_A3": 13.9}, "guest_off_that_site_A": 0.33, "guest_to_neighbours_A": {"Si": [2.34, 2.54, 2.71, 2.86, 2.9], "Mo": [2.45, 2.54, 2.81, 3.01]}, "guest_Voronoi_volume_A3": 15.1, "largest_move_of_the_host_A": 0.2, "guest_Bader_charge_e": -0.8, "segregation_energy_eV": -1.64}}, {"form": "in place of Si, on the plane (the tightest site)", "such_places_per_nm2": 3.51, "r²SCAN": {"site_without_the_guest": {"neighbours": "5 Si at a mean 2.58 Å and 4 Mo at a mean 2.48 Å", "Voronoi_volume_A3": 13.2}, "guest_to_neighbours_A": {"Mo": [2.35, 2.35, 2.49, 2.61], "Si": [2.53, 2.53, 2.86, 2.9, 2.9]}, "guest_Voronoi_volume_A3": 14.1, "largest_move_of_the_host_A": 0.14, "guest_Bader_charge_e": -0.82, "segregation_energy_eV": -0.75}}, {"form": "in place of Si, 2.5 Å from the plane", "such_places_per_nm2": 7.03, "r²SCAN": {"site_without_the_guest": {"neighbours": "8 Si at a mean 2.84 Å and 5 Mo at a mean 2.63 Å", "Voronoi_volume_A3": 13.9}, "guest_to_neighbours_A": {"Mo": [2.48, 2.53, 2.55, 2.88, 3.06], "Si": [2.57, 2.61, 2.77, 2.79, 2.93, 3.07, 3.09]}, "guest_Voronoi_volume_A3": 14.7, "largest_move_of_the_host_A": 0.14, "guest_Bader_charge_e": -0.7, "segregation_energy_eV": -0.73}}, {"form": "in place of Si, 2.0 Å from the plane", "such_places_per_nm2": 7.03, "r²SCAN": {"site_without_the_guest": {"neighbours": "5 Si at a mean 2.57 Å and 5 Mo at a mean 2.61 Å", "Voronoi_volume_A3": 13.3}, "guest_off_that_site_A": 0.37, "guest_to_neighbours_A": {"Si": [2.36, 2.75, 2.78, 2.79], "Mo": [2.54, 2.62, 2.68, 2.68, 3.03]}, "guest_Voronoi_volume_A3": 15.3, "largest_move_of_the_host_A": 0.29, "guest_Bader_charge_e": -0.75, "segregation_energy_eV": -0.24}}, {"form": "in place of Si, 3.4 Å from the plane", "such_places_per_nm2": 7.03, "r²SCAN": {"site_without_the_guest": {"neighbours": "5 Si at a mean 2.58 Å and 5 Mo at a mean 2.60 Å", "Voronoi_volume_A3": 13.2}, "guest_to_neighbours_A": {"Mo": [2.49, 2.5, 2.51, 2.84, 2.85], "Si": [2.52, 2.58, 2.74, 2.78, 2.82]}, "guest_Voronoi_volume_A3": 14.1, "largest_move_of_the_host_A": 0.22, "guest_Bader_charge_e": -0.72, "segregation_energy_eV": 0.1}}], "lowest_form": {"segregation_energy_eV": {"r²SCAN": -1.79, "PBEsol": -1.53, "RPBE": -1.59}, "agreement": "The methods agree on the sign. In r²SCAN, PBEsol and RPBE the boundary binds the guest. They span 0.26 eV, or 15% of the largest."}, "cohesion": {"method": "The cell is parted at the weakest cut that was found for the clean boundary (others may be as weak) by 13 Å of vacuum, with a dipole correction, and relaxed. The change in the work of separation is the guest's energy on the faces less that in its lowest form at the boundary (Rice and Wang's measure), so a positive one strengthens it and a negative one embrittles it. This is ideal brittle parting, with no plasticity, and it matters only as far as the guest gathers there. r²SCAN relaxed 3 of the potential's forms on the faces.", "lab_check": "Too few measurements could be compared to pass or fail our changes to cohesion in conducting compounds. r²SCAN had the right sign for 0 of 2 guests that mechanical tests find to strengthen NiAl's boundaries, or for 2 of 2 with the guest left where the cut finds it. No other compound was checked.", "with_the_guest_in_its_lowest_form_on_or_just_under_either_face": {"form": "0.7 Å beyond the outermost plane of a face that ends in Mo and Si, with one Si site left empty 1.6 Å away", "r²SCAN": {"site_without_the_guest": {"neighbours": "3 Si at a mean 2.68 Å and 3 Mo at a mean 2.57 Å"}, "guest_off_that_site_A": 1.57, "guest_to_neighbours_A": {"Mo": [2.46, 2.6]}, "largest_move_of_the_host_A": 0.09, "guest_Bader_charge_e": -0.64, "change_in_work_function_eV": -0.07, "segregation_energy_eV": -5.49}, "change_in_work_of_separation_eV_per_guest": {"r²SCAN": -3.69, "PBEsol": -3.28, "RPBE": -3.51}, "at_this_coverage": {"r²SCAN": {"J_m2": -0.69, "percent_of_the_clean_work": -21.4}}, "agreement": "The methods agree on the sign. In r²SCAN, PBEsol and RPBE it lowers the work of separation of the boundary. They span 0.41 eV, or 11% of the largest."}, "with_the_guest_left_where_that_cut_finds_it": {"form": "1.6 Å beyond the outermost plane of a face that ends in Mo and Si, with one Si site left empty on the other face", "r²SCAN": {"site_without_the_guest": {"neighbours": "4 Si at a mean 2.55 Å and 4 Mo at a mean 2.60 Å"}, "guest_to_neighbours_A": {"Si": [2.19], "Mo": [2.56]}, "largest_move_of_the_host_A": 0.17, "guest_Bader_charge_e": -0.73, "change_in_work_function_eV": -0.05, "segregation_energy_eV": -4.67}, "change_in_work_of_separation_eV_per_guest": {"r²SCAN": -2.87, "PBEsol": -2.38, "RPBE": -2.79}, "at_this_coverage": {"r²SCAN": {"J_m2": -0.54, "percent_of_the_clean_work": -16.6}}, "agreement": "The methods agree on the sign. In r²SCAN, PBEsol and RPBE it lowers the work of this parting, which isn't the easiest. They span 0.49 eV, or 17% of the largest."}}, "structure": {"about": "The lowest form at the boundary, relaxed in r²SCAN, in Å, from the guest outwards. The boundary is normal to z.", "cell": [[9.307, 3.974, 0.0], [-2.864, 7.948, 0.0], [0.0, 0.0, 25.791]], "atoms": "Cl 0.00 0.00 0.00; Mo -1.56 1.02 1.57; Mo -1.56 1.02 -1.58; Si -1.70 -1.63 1.20; Si -1.70 -1.63 -1.20; Mo 0.51 -2.77 0.00; Si 0.65 2.46 1.24; Si 0.65 2.46 -1.24; Si 2.52 -1.31 0.00; Mo 2.69 1.25 0.00; Si 1.30 -1.79 2.44; Si 1.30 -1.79 -2.44; Mo 1.32 0.81 2.99; Mo 1.32 0.81 -2.99; Si -0.81 -0.61 3.40; Si -0.81 -0.61 -3.40; Si -2.57 2.72 0.00; Si 3.41 -0.34 2.00; Si 3.41 -0.34 -2.00; Si -3.73 -0.34 1.99; Si -3.73 -0.34 -1.99; Si -0.85 1.93 3.85; Si -0.85 1.93 -3.86; Mo -0.84 -3.18 2.93; Mo -0.84 -3.18 -2.93; Si -1.55 3.63 1.99; Si -1.55 3.63 -1.99; Si -1.93 -4.01 0.00; Si 2.41 3.97 0.00; Mo -4.53 1.22 0.00; Si 3.41 2.19 2.46; Si 3.41 2.19 -2.46; Mo 3.46 -2.95 1.58; Mo 3.46 -2.95 -1.58; Si -4.70 -1.29 0.00; Si -3.74 2.19 2.44; Si -3.74 2.20 -2.44; Si 1.34 3.37 3.44; Si 1.34 3.37 -3.44; Mo -3.77 -2.98 -1.58; Mo -3.77 -2.98 1.58; Mo -2.98 0.53 4.32; Mo -2.98 0.54 -4.32; Si -3.00 -2.05 3.85; Si -3.00 -2.05 -3.85; Si 2.03 -0.88 4.83; Si 2.03 -0.88 -4.83; Si -0.13 -2.31 5.25; Si -0.13 -2.31 -5.25; Mo -0.13 0.27 5.75; Mo -0.13 0.27 -5.76; Si 2.02 1.66 5.26; Si 2.02 1.66 -5.27; Mo 2.02 -3.44 4.34; Mo 2.02 -3.44 -4.34; Si 5.62 -1.57 1.24; Si 5.62 -1.57 -1.24; Si 4.16 -2.04 3.86; Si 4.17 -2.04 -3.86; Mo 4.17 0.53 4.35; Mo 4.17 0.53 -4.35; Si -2.97 -4.58 3.43; Si -2.97 -4.58 -3.43; Si -2.98 3.10 4.82; Si -2.98 3.10 -4.82; Mo 3.47 4.77 2.96; Mo 3.47 4.77 -2.97; Si -2.27 -1.13 6.21; Si -2.27 -1.13 -6.22; Si -0.12 2.85 6.22; Si -0.12 2.85 -6.22; Si 4.18 3.10 4.83; Si 4.18 3.10 -4.83; Si -2.27 1.41 6.68; Si -2.27 1.41 -6.68; Mo -2.27 -3.71 5.75; Mo -2.27 -3.71 -5.75; Mo 2.02 4.25 5.76; Mo 2.02 4.25 -5.77; Si -5.14 1.66 5.26; Si -5.14 1.66 -5.26; Mo 2.74 0.01 7.15; Mo 2.74 0.01 -7.15; Si 2.74 -2.57 6.68; Si 2.74 -2.57 -6.69; Si 0.60 -1.38 7.64; Si 0.60 -1.38 -7.64; Si 4.89 -1.13 6.22; Si 4.89 -1.13 -6.22; Si 0.59 1.16 8.07; Si 0.59 1.16 -8.07; Mo 0.59 -3.96 7.15; Mo 0.59 -3.96 -7.15; Mo -4.41 0.01 7.15; Mo -4.41 0.01 -7.15; Si -4.42 -2.57 6.68; Si -4.42 -2.57 -6.68; Si 2.75 2.59 7.65; Si 2.75 2.59 -7.65; Si -1.56 -2.82 8.07; Si -1.56 -2.82 -8.07; Mo -1.56 -0.25 8.57; Mo -1.56 -0.25 -8.57; Si -4.41 2.59 7.64; Si -4.41 2.59 -7.64; Mo 0.59 3.72 8.57; Mo 0.59 3.72 -8.57; Si -1.55 2.33 9.05; Si -1.55 2.33 -9.05; Si 3.46 -1.65 9.05; Si 3.46 -1.65 -9.05; Si -3.69 -1.65 9.05; Si -3.69 -1.65 -9.05; Si 2.74 5.13 8.07; Si 2.74 5.13 -8.07; Si 1.28 -3.09 9.47; Si 1.28 -3.09 -9.47; Mo 1.30 -0.51 9.95; Mo 1.30 -0.51 -9.96; Si 3.43 0.88 9.47; Si 3.43 0.88 -9.47; Si -3.73 0.88 9.47; Si -3.73 0.88 -9.47; Mo -3.70 -4.23 8.57; Mo -3.70 -4.23 -8.57; Si -0.81 -1.91 10.45; Si -0.81 -1.91 -10.45; Si 1.34 2.06 10.45; Si 1.34 2.06 -10.45; Mo -0.85 -4.49 9.95; Mo -0.85 -4.49 -9.95; Si -0.83 0.62 10.90; Si -0.83 0.62 -10.90; Mo 3.45 3.46 9.95; Mo 3.45 3.46 -9.95; Mo -2.97 -0.75 11.33; Mo -2.97 -0.75 -11.33; Si -2.98 -3.36 10.90; Si -2.98 -3.36 -10.90; Mo -0.83 3.22 11.33; Mo -0.83 3.22 -11.33; Si 1.32 4.59 10.90; Si 1.32 4.59 -10.90; Si 2.00 -2.14 11.67; Si 2.00 -2.14 -11.67; Mo 4.19 -0.75 11.33; Mo 4.19 -0.75 -11.33; Si -5.82 2.06 10.45; Si -5.82 2.06 -10.45; Si -3.02 1.83 11.67; Si -3.02 1.83 -11.67; Si 4.15 1.83 11.67; Si 4.15 1.83 -11.67; Mo -0.04 -0.94 12.89; Si 0.14 1.55 12.89; Si 2.35 0.27 12.89; Si -2.00 -2.42 12.89; Mo 2.10 3.03 12.89; Si 0.20 -3.71 12.89; Si -4.81 0.27 12.89; Mo -2.19 -4.92 12.89; Si 2.29 5.52 12.89"}, "run_times": ["relaxations with the learned potential PET-MAD, which propose the guest's sites, 3 runs (81 to 162 atoms): 30 to 265 s each on 16 vCPUs (AMD EPYC, Intel Xeon).", "r²SCAN relaxation, 17 runs (81 to 162 atoms): 65 to 1,022 s each on 8 vCPUs (AMD EPYC, Intel Xeon).", "r²SCAN single point, with a search for lower electronic states, in the DFT code, 4 runs (81 atoms): 231 to 364 s each on 8 vCPUs (AMD EPYC).", "PBEsol stresses of the perfect crystal, for its lattice, in the DFT code (3 atoms): 20 s on 16 vCPUs (AMD EPYC).", "PBEsol single point, with a search for lower electronic states, in the DFT code, 4 runs (81 atoms): 127 to 183 s each on 8 vCPUs (AMD EPYC).", "RPBE stresses of the perfect crystal, for its lattice, in the DFT code (3 atoms): 19 s on 16 vCPUs (AMD EPYC).", "RPBE single point, with a search for lower electronic states, in the DFT code, 4 runs (81 atoms): 148 to 352 s each on 8 vCPUs (AMD EPYC, Intel Xeon).", "r²SCAN single point, with a search for lower electronic states, in the DFT code, 8 runs (162 atoms): 27 to 56 s each on one H200.", "r²SCAN single point, with a search for lower electronic states, in the DFT code, 2 runs (162 atoms): 566 to 909 s each on 16 vCPUs (AMD EPYC, Intel Xeon).", "PBEsol single point, with a search for lower electronic states, in the DFT code (162 atoms): 279 s on 16 vCPUs (AMD EPYC).", "PBEsol single point, with a search for lower electronic states, in the DFT code, 4 runs (162 atoms): 16 to 38 s each on one H200.", "RPBE single point, with a search for lower electronic states, in the DFT code (162 atoms): 283 s on 16 vCPUs (AMD EPYC).", "RPBE single point, with a search for lower electronic states, in the DFT code, 4 runs (162 atoms): 25 to 28 s each on one H200.", "rev-vdW-DF2 stresses of the perfect crystal, for its lattice, in the DFT code (3 atoms): 36 s on 16 vCPUs (Intel Xeon).", "rev-vdW-DF2 single point, with a search for lower electronic states, in the DFT code, 2 runs (81 atoms): 102 to 119 s each on 8 vCPUs (AMD EPYC).", "r²SCAN relaxation (432 atoms): 22 s on one H100.", "r²SCAN single point, with a search for lower electronic states, in the DFT code, 2 runs (432 atoms): 69 to 87 s each on one H100.", "PBEsol single point, with a search for lower electronic states, in the DFT code, 2 runs (432 atoms): 21 to 34 s each on one H100.", "RPBE single point, with a search for lower electronic states, in the DFT code, 2 runs (432 atoms): 23 to 35 s each on one H100.", "rev-vdW-DF2 single point, with a search for lower electronic states, in the DFT code, 2 runs (432 atoms): 25 to 34 s each on one H100."]}